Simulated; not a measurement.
{"title": "H₂O(g) → OH* + H*, at two atoms of one trimer (bare As and bare As) on InAs(111)B-2×2", "sort": "dissociative adsorption", "process": "epitaxy on InAs from the vapour, or its doping, pretreatment or contamination", "equation": "H₂O(g) → OH* + H*", "surface": "InAs(111)B-2×2: one As trimer and one rest atom in each 2×2 unit. It is clean. The site is two atoms of one trimer (As and As), which are bare. In the equation, * marks a group on the surface.", "molecules": ["water"], "series": [{"series": "dissociative adsorption, as the reaction changes (crystal: InAs; face: (111)B-2×2; cover of the other sites: none; at two atoms of one trimer (bare As and bare As))", "what_changes": "the reaction", "here": "H₂O(g) → OH* + H*"}, {"series": "dissociative adsorption, as the crystal changes (reaction: H₂O(g) → OH* + H*; face: (111)B-2×2; cover of the other sites: none; at two atoms of one trimer (bare As and bare As))", "what_changes": "the crystal", "here": "InAs"}, {"series": "dissociative adsorption, as the face changes (reaction: H₂O(g) → OH* + H*; crystal: InAs; cover of the other sites: none)", "what_changes": "the face", "here": "(111)B-2×2, at two atoms of one trimer (bare As and bare As)"}], "method": {"slab": "The slab has 6 atomic layers, and was built at the bulk's r²SCAN+rVV10 lattice constants. Its lowest two layers are held, as is the underside's ending of H on three dangling bonds in four and AsH₃ on the fourth. The top's reconstruction and cover were chosen, and weren't tested against others. For this record DFT relaxed all but the 45 held atoms of the slab's 102 (In₃₆As₄₈H₁₈), in a periodic cell of 14.90 by 14.90 Å at 60° (1.92 nm²) that is 30 Å high.", "dft": "Plane-wave PAW DFT in our DFT code, with a cutoff of 540 eV (around which the plane waves fade out), a 2×2 mesh of k-points shifted from Γ by 0.5 and 0.5 of a step, Gaussian smearing of 0.02 eV and a dipole correction. Each gas is one molecule in a box, at the same cutoff. Structures were converged on r²SCAN+rVV10's own forces, to 0.03 eV/Å unless a doubt says otherwise, by our optimiser, in which a learned potential only chooses the next point. Each energy is then a single point with a search for lower electronic states, magnetic ones included. The values in HSE06-D3(BJ), rev-vdW-DF2 and RPBE are such single points on r²SCAN+rVV10's structures, and not those methods' own minima or saddles. RPBE has no dispersion term, so can put a state that dispersion binds, as it does a large adsorbed molecule, far too high.", "search": "Paths were searched with the potential PET-MAD (PET-MAD-S 1.6, learned from r²SCAN without spin), with D3(BJ) added. From 2 choices of reacting atoms it relaxed 115 poses with the bonds half made, tried to climb from 8 of them to saddles, and drove the bonds from 10 other starts, and found 17 paths, repeats included. 3 of the lowest paths were then tried in DFT. The record gives one that runs downhill from the gas if there is one, and otherwise the lowest, preferring those without side reactions. Each saddle has a negative curvature in DFT, and was followed down on both sides. A lower path, or another reaction altogether, may exist. Any barrier between the gas and the path's start wasn't searched for in DFT.", "zero_point_terms": "They are harmonic, from the vibrations of 8 atoms at and around the reacting bonds, with all the others held. Each is for r²SCAN+rVV10's own states, and needn't suit a method whose value is between others.", "warnings": "The optimiser's points go through the program's interface for dynamics, which can warn of a trajectory's energy whenever the search jumps to an unrelated structure. A real change of electronic state at a given structure shows against its single point, and is then listed as a doubt."}, "known_errors": ["This sort of step missed our check against measurements. Against 3 measured activation energies of hydrides' and HCl's sticking on Si(001) and Ge(001), with zero-point terms added and the lowest of our mechanisms for each, r²SCAN+rVV10 was off by 0.33 eV on average (98% of their mean size), and too low in each. On the same structures the error was 0.26 eV (77%) in HSE06-D3(BJ), 0.21 eV (62%) in rev-vdW-DF2, 0.19 eV (57%) in RPBE. An apparent activation energy of sticking is only a rough measure of the saddle's energy from the gas.", "In 94 random steps of this kind, a second search with two to four times the tries found a path more than 0.1 eV lower, or one with no barrier, in 6, where barriers averaged 1.0 eV. Six slower ones hadn't ended, and neither search can find a mechanism that wasn't among its routes.", "On our structures, mostly of non-metals, VASP's single points repeated 133 of r²SCAN+rVV10's barriers to 0.008 eV on average (1% of their mean size), and 159 reaction energies to 0.012 eV (1%). A finer k-mesh moved such values by under 0.01 eV on average (under 1%), and by 0.17 eV at most.", "Energies are electronic ones, extrapolated to no smearing, with no zero-point, thermal or entropy terms and no spin–orbit coupling. They hold for this slab and coverage, and the slab's size wasn't varied for this case."], "reacting_bonds": {"site_and_mechanism": "OH goes to a surface As atom and H to the other", "bonds_to_form": ["O103–As97", "H104–As98"], "bonds_to_break": ["O103–H104"], "bonds_free_to_break_or_stay": ["As97–As98"]}, "outcome": "One saddle was found on the path.", "values": [{"quantity": "barrier", "definition": "The energy of the saddle less that of the path's start.", "eV": {"r²SCAN+rVV10": 1.47, "HSE06-D3(BJ)": 1.53, "rev-vdW-DF2": 1.28, "RPBE": 1.35}, "agreement": "The slab's 3 methods with dispersion span 0.25 eV, or 17% of r²SCAN+rVV10's value.", "zero_point_term_to_add_eV": {"r²SCAN+rVV10": -0.01}}, {"quantity": "saddle's energy from the gas", "definition": "The energy of the saddle less that of the reactants apart. It's negative where the saddle lies below the gas's level.", "eV": {"r²SCAN+rVV10": 1.16, "HSE06-D3(BJ)": 1.24, "rev-vdW-DF2": 1.06, "RPBE": 1.45}, "agreement": "The slab's 3 methods with dispersion agree on the sign, and span 0.18 eV, or 16% of r²SCAN+rVV10's value. RPBE, without dispersion, has the same sign as r²SCAN+rVV10.", "zero_point_term_to_add_eV": {"r²SCAN+rVV10": 0.04}}, {"quantity": "reverse barrier", "definition": "The energy of the saddle less that of the path's end.", "eV": {"r²SCAN+rVV10": 0.76, "HSE06-D3(BJ)": 0.77, "rev-vdW-DF2": 0.6, "RPBE": 0.62}, "agreement": "The slab's 3 methods with dispersion span 0.17 eV, or 22% of r²SCAN+rVV10's value.", "zero_point_term_to_add_eV": {"r²SCAN+rVV10": 0.05}}, {"quantity": "largest rise", "definition": "Each method's own largest rise from one state to a later one, between the reactants and the products, among the states that it calculated. In r²SCAN+rVV10 it's from the path's start to the saddle.", "eV": {"r²SCAN+rVV10": 1.47, "HSE06-D3(BJ)": 1.53, "rev-vdW-DF2": 1.28, "RPBE": 1.45}, "agreement": "The slab's 3 methods with dispersion span 0.25 eV, or 17% of r²SCAN+rVV10's value.", "zero_point_term_to_add_eV": {"r²SCAN+rVV10": -0.01}}, {"quantity": "adsorption energy", "definition": "The energy of the path's start less that of the reactants apart. It's negative where the gas binds, before it reacts. Only places near the reacting sites were searched.", "eV": {"r²SCAN+rVV10": -0.31, "HSE06-D3(BJ)": -0.29, "rev-vdW-DF2": -0.22, "RPBE": 0.1}, "agreement": "The slab's 3 methods with dispersion agree on the sign, and span 0.09 eV, or 29% of r²SCAN+rVV10's value. RPBE, without dispersion, has the opposite sign to r²SCAN+rVV10.", "zero_point_term_to_add_eV": {"r²SCAN+rVV10": 0.05}}, {"quantity": "reaction energy", "definition": "The energy of the path's end less that of the reactants apart. It's negative where the step releases energy. The product is the minimum in which this path ends, and may not be the lowest.", "eV": {"r²SCAN+rVV10": 0.4, "HSE06-D3(BJ)": 0.47, "rev-vdW-DF2": 0.46, "RPBE": 0.82}, "agreement": "The slab's 3 methods with dispersion agree on the sign, and span 0.07 eV, or 17% of r²SCAN+rVV10's value. RPBE, without dispersion, has the same sign as r²SCAN+rVV10.", "zero_point_term_to_add_eV": {"r²SCAN+rVV10": -0.01}}], "rate_constants": {"about": "log₁₀ of rates in s⁻¹ over one saddle at one site, by harmonic transition-state theory. Each takes its method's energies, and r²SCAN+rVV10's quantum vibrations of the atoms that the zero-point terms cover, with those under 50 cm⁻¹ raised to that. The spread is that of the methods with dispersion. It isn't the whole error, since tunnelling, other paths, anharmonic motion and the other atoms' entropy are left out. None is given where a barrier is too low for the theory, or from a molecule that the method binds by under 3kT. They haven't been checked against measurements, and aren't rates of growth or etching.", "tables": [{"of": "From the gas over the saddle. It's for a free site and an ideal gas at 1 Torr, and holds while adsorbed molecules mostly desorb again. None is given where they would mostly fill the site.", "rates": [{"celsius": 400, "log10_per_second": {"r²SCAN+rVV10": -6.4, "HSE06-D3(BJ)": -7.0, "rev-vdW-DF2": -5.7, "RPBE": -8.5}, "spread_in_decades": 1.3}, {"celsius": 550, "log10_per_second": {"r²SCAN+rVV10": -4.7, "HSE06-D3(BJ)": -5.2, "rev-vdW-DF2": -4.1, "RPBE": -6.5}, "spread_in_decades": 1.1}, {"celsius": 700, "log10_per_second": {"r²SCAN+rVV10": -3.5, "HSE06-D3(BJ)": -3.9, "rev-vdW-DF2": -3.0, "RPBE": -5.0}, "spread_in_decades": 0.9}]}, {"of": "From the path's start over the saddle. The molecule can desorb instead, so this doesn't rank gases by how readily they react.", "rates": [{"celsius": 400, "log10_per_second": {"r²SCAN+rVV10": 0.5, "HSE06-D3(BJ)": 0.0, "rev-vdW-DF2": null, "RPBE": null}}, {"celsius": 550, "log10_per_second": {"r²SCAN+rVV10": 2.4, "HSE06-D3(BJ)": 2.0, "rev-vdW-DF2": null, "RPBE": null}}, {"celsius": 700, "log10_per_second": {"r²SCAN+rVV10": 3.7, "HSE06-D3(BJ)": null, "rev-vdW-DF2": null, "RPBE": null}}]}, {"of": "Backwards from the path's end over the saddle.", "rates": [{"celsius": 400, "log10_per_second": {"r²SCAN+rVV10": 6.5, "HSE06-D3(BJ)": 6.4, "rev-vdW-DF2": 7.7, "RPBE": 7.5}, "spread_in_decades": 1.3}, {"celsius": 550, "log10_per_second": {"r²SCAN+rVV10": 7.6, "HSE06-D3(BJ)": 7.6, "rev-vdW-DF2": 8.6, "RPBE": 8.5}, "spread_in_decades": 1.0}, {"celsius": 700, "log10_per_second": {"r²SCAN+rVV10": 8.4, "HSE06-D3(BJ)": 8.3, "rev-vdW-DF2": 9.2, "RPBE": 9.1}, "spread_in_decades": 0.9}]}]}, "states": {"about": "All of these are r²SCAN+rVV10's, unless a key names another method. An atom's number is its place in the cell, and a bonded neighbour is any atom within about 1.3 times the sum of the covalent radii, which at a saddle can be a mere contact. Energies count from the surface before the step, with any arriving gas far away. An imaginary wavenumber is from DFT's curvature along a direction that the optimiser's model gave, so its size is a lower limit. Stiff vibrations are the harmonic ones above 1300 cm⁻¹, of the atoms around the reacting bonds alone. Bader's charges are left out where their basins were doubtful, and on a slab with covalent bonds between like atoms, where their signs can mislead. Löwdin's are on another scale, and are too positive by the electrons that their orbitals miss, as their mean shows. A slab's gap and edges are those of the whole thin slab at its k-points, surface states and underside included, so they aren't the material's own. Those points omit Γ, so they can overstate even the slab's gap, and serve only to compare states. Where a molecule has no bound empty level, its LUMO is a state of its box. The dipole is the whole cell's, and is positive where its positive end is on top.", "in_order": [{"state": "the surface before the step", "is": "a minimum", "lengths_Å": {"As97–As98": 2.49}, "bonded_neighbours_Å": {"As97": "As4 2.45, As98 2.49, As99 2.50", "As98": "As6 2.45, As99 2.49, As97 2.49"}, "loewdin_charges_e": {"As97": 0.08, "As98": 0.08, "mean of all atoms": 0.03}, "gap_eV": {"r²SCAN+rVV10": 1.37, "HSE06-D3(BJ)": 1.68}, "band_edges_from_the_vacuum_eV": {"r²SCAN+rVV10": {"highest_filled": -5.44, "lowest_empty": -4.07}, "HSE06-D3(BJ)": {"highest_filled": -5.61, "lowest_empty": -3.93}}, "dipole_e_Å": -1.62}, {"state": "the arriving gas", "is": "a molecule of H₂O", "lengths_Å": {"O103–H104": 0.96}, "stiff_vibrations_per_cm": [1642, 3812, 3915], "bonded_neighbours_Å": {"O103": "H104 0.96, H105 0.96", "H104": "O103 0.96"}, "loewdin_charges_e": {"O103": -0.73, "H104": 0.43, "mean of all atoms": 0.04}, "homo_lumo_gap_eV": {"r²SCAN+rVV10": 7.22, "HSE06-D3(BJ)": 7.97}}, {"state": "the path's start", "is": "a minimum", "energy_eV": -0.31, "lengths_Å": {"O103–As97": 3.28, "H104–As98": 4.46, "O103–H104": 0.96, "As97–As98": 2.49}, "stiff_vibrations_per_cm": [1615, 3690, 3837], "bonded_neighbours_Å": {"As97": "As4 2.45, As99 2.49, As98 2.49", "As98": "As6 2.45, As99 2.49, As97 2.49", "O103": "H104 0.96, H105 0.97", "H104": "O103 0.96"}, "loewdin_charges_e": {"As97": 0.06, "As98": 0.07, "O103": -0.7, "H104": 0.42, "mean of all atoms": 0.03}, "gap_eV": {"r²SCAN+rVV10": 1.37, "HSE06-D3(BJ)": 1.68}, "dipole_e_Å": -1.46}, {"state": "the saddle", "is": "a saddle", "energy_eV": 1.16, "lengths_Å": {"O103–As97": 2.32, "H104–As98": 2.28, "O103–H104": 1.0, "As97–As98": 3.53}, "angles_deg": {"H104–O103–As97": 97, "As98–As97–O103": 62, "O103–H104–As98": 152, "As97–As98–H104": 48}, "imaginary_wavenumber_per_cm": 178, "stiff_vibrations_per_cm": [1553, 3036, 3468], "bonded_neighbours_Å": {"As97": "O103 2.32, As4 2.40, As99 2.47", "As98": "As6 2.44, As99 2.45", "O103": "H105 0.98, H104 1.00, As97 2.32", "H104": "O103 1.00"}, "loewdin_charges_e": {"As97": 0.31, "As98": -0.16, "O103": -0.61, "H104": 0.35, "mean of all atoms": 0.03}, "gap_eV": {"r²SCAN+rVV10": 0.89, "HSE06-D3(BJ)": 1.25}, "dipole_e_Å": -1.7}, {"state": "the path's end", "is": "a minimum", "energy_eV": 0.4, "lengths_Å": {"O103–As97": 1.8, "H104–As98": 1.52, "O103–H104": 2.34, "As97–As98": 3.93}, "stiff_vibrations_per_cm": [2142, 3711], "bonded_neighbours_Å": {"As97": "O103 1.80, As4 2.45, As99 2.58", "As98": "H104 1.52, As6 2.47, As99 2.48", "O103": "H105 0.97, As97 1.80", "H104": "As98 1.52"}, "loewdin_charges_e": {"As97": 0.53, "As98": 0.1, "O103": -0.66, "H104": 0.03, "mean of all atoms": 0.03}, "gap_eV": {"r²SCAN+rVV10": 1.39, "HSE06-D3(BJ)": 1.7}, "dipole_e_Å": -1.7}]}, "structures": {"about": "Positions in Å of the reacting groups and the atoms that hold them, with the vacuum along +z. The slab is periodic in its plane, so two bonded atoms may be printed a cell apart. The minima and saddles are r²SCAN+rVV10's.", "the path's start": "As4 8.75 2.28 16.89; As6 12.28 4.31 16.89; As97 9.18 3.11 19.15; As98 11.36 4.32 19.16; As99 9.22 5.60 19.14; O103 9.76 -0.08 19.63; H104 9.48 0.47 20.37; H105 10.72 0.03 19.58", "the saddle": "As4 8.73 2.23 16.83; As6 12.33 4.35 17.02; As97 8.68 2.96 19.13; As98 11.60 4.94 19.27; As99 9.19 5.38 19.18; O103 10.64 1.93 19.81; H104 11.23 2.74 19.77; H105 11.05 1.28 19.20", "the path's end": "As4 8.67 2.20 16.82; As6 12.38 4.36 16.91; As97 8.47 2.89 19.17; As98 11.73 5.08 19.18; As99 9.27 5.35 19.23; O103 9.90 2.08 19.90; H104 11.62 3.68 19.77; H105 10.56 1.81 19.24"}, "run_times": ["relaxations with the learned potential PET-MAD and D3(BJ) (102 atoms): 26 s on 8 vCPUs (AMD EPYC).", "search for the step's paths with the learned potential PET-MAD and D3(BJ) (105 atoms): 607 s on 16 vCPUs (Intel Xeon).", "r²SCAN+rVV10 relaxation in our DFT code, with the learned potential PET-MAD choosing the steps, 4 runs (102 to 105 atoms): 154 to 1,343 s each on 16 vCPUs (AMD EPYC, Intel Xeon).", "r²SCAN+rVV10 single point in our DFT code, with a search for lower electronic states, 7 runs (102 to 105 atoms): 229 to 921 s each on 16 vCPUs (AMD EPYC, AMD EPYC 9755, Intel Xeon, Intel Xeon 6975P-C).", "r²SCAN+rVV10 relaxation of a molecule in our DFT code, with the learned potential PET-MAD choosing the steps (3 atoms): 17 s on 8 vCPUs (AMD EPYC).", "r²SCAN+rVV10 single point of a molecule in our DFT code, with a search for lower electronic states (3 atoms): 13 s on 8 vCPUs (AMD EPYC).", "r²SCAN+rVV10 search for saddles and their ends in our DFT code, with the learned potential PET-MAD choosing the steps (105 atoms): 5,323 s on 16 vCPUs (Intel Xeon).", "rev-vdW-DF2 single point of a molecule in our DFT code, with a search for lower electronic states (3 atoms): 9 s on 8 vCPUs (AMD EPYC).", "RPBE single point of a molecule in our DFT code, with a search for lower electronic states (3 atoms): 5 s on 8 vCPUs (AMD EPYC).", "HSE06-D3(BJ) single point of a molecule in our DFT code, with a search for lower electronic states (3 atoms): 10 s on 8 vCPUs (AMD EPYC).", "rev-vdW-DF2 single point in our DFT code, with a search for lower electronic states (102 atoms): 374 s on 16 vCPUs (Intel Xeon 6975P-C).", "RPBE single point in our DFT code, with a search for lower electronic states (102 atoms): 312 s on 16 vCPUs (AMD EPYC 9755).", "HSE06-D3(BJ) single point in our DFT code, with a search for lower electronic states (102 atoms): 47 s on one H100.", "rev-vdW-DF2 single points on 3 structures in our DFT code, with a search for lower electronic states (105 atoms): 758 s on 16 vCPUs (Intel Xeon 6975P-C).", "RPBE single points on 3 structures in our DFT code, with a search for lower electronic states (105 atoms): 1,065 s on 16 vCPUs (AMD EPYC 9755).", "HSE06-D3(BJ) single points on 3 structures in our DFT code, with a search for lower electronic states (105 atoms): 147 s on one H100.", "r²SCAN+rVV10 force constants by finite differences in our DFT code, 4 runs (102 to 105 atoms): 2,091 to 3,451 s each on 16 vCPUs (AMD EPYC 9755, Intel Xeon 6975P-C).", "r²SCAN+rVV10 force constants by finite differences in our DFT code (3 atoms): 33 s on 8 vCPUs (AMD EPYC)."]}